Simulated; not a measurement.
{"conductor": "CuAl2 (θ phase)", "boundary": "(323) twin boundary", "disorientation_deg": 88, "series": ["The resistance of grain boundaries in CuAl2 (θ phase): twins by 180° about the boundary's normal", "The resistance of the (323) twin boundary in θ phase conductors"], "method": "Landauer transmission at zero bias between two semi-infinite perfect crystals, from plane-wave PAW DFT in our DFT code, in r²SCAN, PBEsol and LAK (the meta-GGA of Lebeda, Aschebrock and Kümmel), all on one structure. The junction's potential comes from a slab of 252 atoms, with about 15 Å or more of each crystal, k-points that span 38 Å or more, a Gaussian smearing of 0.1 eV and no search for lower electronic states. The program then solved that slab again with Fermi–Dirac occupations at 300 K, on k-points that it chose for an error of 1% in the resistance (168 inequivalent ones in r²SCAN, where the table of runs counts the first run's). Each crystal's potential comes from a bulk run of its own. The plane waves fade out smoothly around 450 eV in r²SCAN, 360 eV in PBEsol and 570 eV in LAK. The conductance per area, G, is averaged over the electrons' energies at 300 K, with the atoms at rest, and is summed over 566 inequivalent k-points in r²SCAN, which the program refined. With G₁ and G₂ the perfect crystals' ballistic conductances, the specific resistance is 1/G − (1/G₁ + 1/G₂)/2, a formula that takes the arriving electrons' directions to be randomised. 1 fΩ m² is 10⁻¹⁵ Ω m².", "structure_found_by": "The clean boundary is flat, ordered and at 0 K. 1,864 trials on interatomic potentials, ranked by the learned potential PET-MAD, proposed its forms, at the crystal's own composition. r²SCAN relaxed the best in a periodic bicrystal, whose boundaries are about 13 Å apart, and this is the lowest that ended soundly, or the simplest that ties with it. It was then set between two perfect crystals at r²SCAN's lattice, which were held at the offset of that bicrystal's grains, and r²SCAN relaxed the 18 Å between them again, in a slab with about 7 Å or more of each.", "tests": "On 15 ordered grain boundaries in 11 conductors, 25 Å of each crystal in the slab changed the resistance by at most 0.5%. Relaxing a region about 10 Å thicker around each of those boundaries changed its resistance by at most 2%. As a second code, SIESTA with TBtrans repeated 200 of our smaller ordered boundaries in PBEsol, on the same structures and by the same formula. Of those, 95 had a guest, and 183 were drawn at random. It gave no result on 2 more. Our DFT code's whole resistance differed from SIESTA's by a median 1.3%, and by at most 20%.", "lab_check": "We found no usable measurement of the resistance of a boundary or fault in such a compound. On elemental metals' clean boundaries this method missed its lab check, as in earlier studies, since real polycrystals resisted up to several times as much.", "doubts": ["Some of these results are doubtful; see the notes after them."], "results": {"r²SCAN": {"specific_resistance_fOhm_m2": 1.15, "conductance_per_fOhm_m2": 0.4591, "perfect_crystal's_ballistic_conductance_per_fOhm_m2": 0.97, "percent_of_channels_reflected": 52.7, "program's_estimate_of_the_k_sum's_error_in_the_conductance_percent": 0.8}, "PBEsol": {"specific_resistance_fOhm_m2": 1.08, "conductance_per_fOhm_m2": 0.4823, "perfect_crystal's_ballistic_conductance_per_fOhm_m2": 1.01, "percent_of_channels_reflected": 52.0, "program's_estimate_of_the_k_sum's_error_in_the_conductance_percent": 0.8}, "LAK": {"specific_resistance_fOhm_m2": 1.19, "conductance_per_fOhm_m2": 0.4452, "perfect_crystal's_ballistic_conductance_per_fOhm_m2": 0.951, "percent_of_channels_reflected": 53.2, "program's_estimate_of_the_k_sum's_error_in_the_conductance_percent": 0.8}}, "range_across_methods_as_percent_of_their_mean": 10.2, "resistivity_that_one_such_boundary_across_a_line_every_10_nm_would_add_uOhm_cm": {"r²SCAN": 11.5, "PBEsol": 10.8, "LAK": 11.9}, "copper_calculated_likewise": {"boundary": "Σ5 (210)[001] symmetric tilt boundary", "specific_resistance_fOhm_m2": {"r²SCAN": 0.142, "PBEsol": 0.14, "LAK": 0.146}, "this_boundary's_over_that": {"r²SCAN": 8.1, "PBEsol": 7.7, "LAK": 8.2}}, "the_boundary": {"about": "In r²SCAN, for the clean boundary in the periodic bicrystal. A bond joins unlike atoms within 3.2 Å. An atom is disturbed if its neighbours lie, as a root mean square, over a tenth of the shortest bond from their places in either grain.", "lattice_constants_A": [6.001, 6.001, 4.8], "energy_J_m2": 0.395, "excess_volume_A3_per_A2": -0.02, "repeat's_area_A2": 74.9, "the_boundary's_plane_is": "no mirror or glide plane", "disturbed_atoms_per_nm2": 40.0, "net_bonds_missing_per_nm2": -1.3, "shortest_distances_A": {"bicrystal": {"Al–Al": 2.6, "Al–Cu": 2.43, "Cu–Cu": 2.39}, "bulk": {"Al–Al": 2.7, "Al–Cu": 2.56, "Cu–Cu": 2.4}}}, "its_electrons": {"method": "r²SCAN", "percent_reflected_at_0.15_eV_below_the_Fermi_level_at_it_and_0.15_eV_above": [51, 53, 54], "least_and_most_Bader_charge_e": {"between_the_crystals": {"Al": [0.3, 1.32], "Cu": [-2.4, -1.15]}, "in_the_lower_crystal": {"Al": 1.06, "Cu": -2.11}}}, "structure": {"repeat_in_the_plane_A": [[7.6847, 0.0, 0.0], [-0.8445, 9.7513, 0.0]], "lower_crystal": {"fills_the_heights_below_A": 3.485, "vectors_A": [[-7.6847, 0.0, 0.0], [0.8445, -9.7513, 0.0], [-3.8423, 2.7702, 1.1535]], "atoms_A": [["Cu", -1.404, 2.748, 4.927], ["Cu", -2.903, 2.028, 6.657], ["Al", 0.091, 6.532, 6.134], ["Al", -0.557, 1.015, 6.604], ["Al", 0.942, 3.5, 5.608], ["Al", -1.408, 4.047, 7.129]]}, "atoms_between_A": [["Al", 1.587, 5.482, 3.66], ["Cu", 1.592, 9.732, 3.769], ["Al", 0.085, 0.991, 3.812], ["Al", 6.269, 5.214, 4.275], ["Cu", 3.93, 6.242, 4.346], ["Al", 4.781, 0.731, 4.454], ["Al", 5.426, 8.259, 4.817], ["Cu", 6.283, 2.743, 4.924], ["Al", 3.938, 3.76, 4.978], ["Al", 2.43, 7.993, 5.436], ["Cu", 0.089, 9.015, 5.498], ["Al", 0.949, 3.485, 5.603], ["Al", 2.438, 1.264, 5.984], ["Cu", 2.431, 5.518, 6.068], ["Al", 0.089, 6.54, 6.102], ["Al", 7.122, 1.01, 6.596], ["Cu", 4.775, 2.029, 6.659], ["Al", 4.756, 6.276, 6.762], ["Al", 6.274, 4.067, 7.089], ["Cu", 6.269, 8.29, 7.228], ["Al", 3.924, 9.295, 7.26], ["Al", 3.277, 3.789, 7.752], ["Cu", 0.938, 4.805, 7.788], ["Al", 0.945, 9.025, 7.917], ["Al", 2.414, 6.793, 8.322], ["Al", 0.967, 2.306, 8.384], ["Cu", 3.284, 1.288, 8.399], ["Al", 7.076, 6.544, 8.858], ["Cu", 4.714, 7.562, 8.943], ["Al", 5.675, 2.047, 9.009], ["Al", 6.329, 9.554, 9.459], ["Cu", 7.105, 4.085, 9.488], ["Al", 4.74, 5.121, 9.551], ["Al", 3.241, 9.268, 10.032], ["Cu", 1.794, 0.511, 10.184], ["Al", 1.722, 4.838, 10.253], ["Al", 3.304, 2.549, 10.559], ["Al", 0.789, 7.782, 10.696], ["Cu", 3.152, 6.859, 10.869], ["Al", 0.318, 2.343, 11.001], ["Cu", 5.586, 3.362, 11.208], ["Al", 5.529, 7.665, 11.257], ["Al", 5.775, 0.942, 11.586], ["Al", 6.998, 5.394, 11.642], ["Cu", -0.62, 9.543, 12.117], ["Al", 3.89, 4.871, 12.152], ["Al", 3.407, 0.715, 12.642], ["Cu", 1.551, 5.829, 12.731], ["Al", 2.017, 3.082, 12.92], ["Cu", 1.399, 8.323, 12.982], ["Al", 3.707, 7.331, 13.259], ["Cu", 7.452, 2.02, 13.383], ["Al", 6.869, 7.398, 13.592], ["Al", 5.189, 3.016, 13.67], ["Al", 5.265, 9.711, 14.108], ["Cu", 5.245, 5.533, 14.154], ["Al", -0.088, 4.531, 14.247], ["Al", 1.306, 0.305, 14.573], ["Cu", 2.874, 9.082, 14.741], ["Al", 2.929, 4.799, 14.832], ["Al", 1.447, 7.038, 15.209], ["Cu", 1.334, 2.758, 15.286], ["Al", 3.664, 1.757, 15.393], ["Cu", 6.759, 6.296, 15.872], ["Al", 4.43, 7.296, 15.892], ["Al", 6.729, 2.011, 15.938], ["Al", 5.271, 4.246, 16.353], ["Cu", 5.236, 0.025, 16.474], ["Al", 6.774, 8.79, 16.506], ["Al", 0.547, 4.516, 16.975], ["Cu", 2.883, 3.506, 17.016], ["Al", 2.045, 9.045, 17.159], ["Al", 1.374, 1.498, 17.49], ["Cu", 0.558, 7.013, 17.604], ["Al", 2.891, 5.981, 17.657], ["Al", 4.392, 1.758, 18.154], ["Cu", 6.737, 0.743, 18.194], ["Al", 5.906, 6.24, 18.286], ["Al", 4.405, 8.469, 18.66], ["Cu", 4.391, 4.23, 18.744], ["Al", 6.743, 3.225, 18.815], ["Al", -0.289, 8.746, 19.297], ["Cu", 2.058, 7.719, 19.334], ["Al", 2.047, 3.479, 19.431], ["Al", 0.562, 5.699, 19.8], ["Cu", 0.553, 1.474, 19.919], ["Al", 2.894, 0.442, 19.977], ["Al", 3.553, 5.961, 20.431], ["Cu", 5.898, 4.95, 20.481], ["Al", 5.896, 0.71, 20.599], ["Al", 4.397, 2.937, 20.953], ["Cu", 3.552, 8.442, 21.066], ["Al", 5.895, 7.423, 21.124], ["Al", 7.391, 3.202, 21.596], ["Cu", 2.058, 2.185, 21.643], ["Al", 1.208, 7.688, 21.743]], "upper_crystal": {"fills_the_heights_above_A": 21.925, "vectors_A": [[7.6847, 0.0, 0.0], [-0.8445, 9.7513, 0.0], [3.8423, -2.7702, 1.1535]], "atoms_A": [["Cu", 8.245, 7.003, 17.599], ["Cu", 9.744, 7.723, 19.33], ["Al", 6.749, 3.22, 18.806], ["Al", 7.397, 8.736, 19.276], ["Al", 5.898, 6.251, 18.281], ["Al", 8.248, 5.705, 19.802]]}}, "notes_on_the_results": {"doubts": ["Its disturbed atoms lie in separate layers, or spread over more than 9 Å, so it may include a fault beside the named boundary, and its values are those of the whole."]}, "run_times": ["r²SCAN relaxation between two leads, in our DFT code (168 atoms): 15 s on one H200.", "r²SCAN transmission in our DFT code (252 atoms): 561 s on one H200.", "PBEsol transmission in our DFT code (252 atoms): 333 s on one H200.", "LAK transmission in our DFT code (252 atoms): 2,021 s on one H200."]}